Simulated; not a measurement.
{"formula": "Ca2RhPtSn4", "space_group": "Amm2", "property": "electric field gradients and quadrupole couplings", "method": {"name": "r²SCAN", "program": "dft", "known_error": "These runs use's own PAW data, which differ from the ground state's."}, "notes": ["The gradients are for atoms at rest. Vzz is the tensor's principal value of largest size. A coupling is the size of eQVzz/h, for the isotope's tabulated quadrupole moment Q (Stone, IAEA, INDC(NDS)-0833, 2021). A site's number counts its element's sites in the structure's order.", "Spin–orbit coupling is left out, which can move the gradients at and beside Pt and Sn. In our tests it moved some heavy elements' by next to nothing, and Bi's in Bi₂Se₃ by over half.", "We haven't compared a gradient at Pt with measurement, so the known error doesn't cover it."], "caution": "Some of these results are doubtful; see the notes after them.", "values": {"sites": {"Ca1": {"Vzz_1e21_V_per_m2": -2.76, "asymmetry": 0.92, "isotope": "43Ca", "quadrupole_coupling_size_MHz": 2.72, "highest_NQR_line_MHz": 0.53}, "Ca2": {"Vzz_1e21_V_per_m2": -2.31, "asymmetry": 0.84, "isotope": "43Ca", "quadrupole_coupling_size_MHz": 2.28, "highest_NQR_line_MHz": 0.451}, "Rh": {"Vzz_1e21_V_per_m2": -3.23, "asymmetry": 0.96}, "Pt": {"Vzz_1e21_V_per_m2": -6.21, "asymmetry": 0.66, "Vzz_axis": "along b"}, "Sn1": {"Vzz_1e21_V_per_m2": 15.8, "asymmetry": 0.63}, "Sn2": {"Vzz_1e21_V_per_m2": 12.5, "asymmetry": 0.01}}}, "structure": {"cell": {"a": 7.573, "b": 4.359, "c": 10.965}, "sites": [["Ca", "2a", 0, 0, 0], ["Ca", "2b", 0.5, 0, 0.1346], ["Rh", "2a", 0, 0, 0.2754], ["Pt", "2b", 0.5, 0, 0.8575], ["Sn", "4c", 0.2006, 0, 0.7097], ["Sn", "4c", 0.2923, 0, 0.4212]], "relaxed_in": "r²SCAN", "starting_structure": "a calculated one from the Open Quantum Materials Database"}, "ground_state": {"method": "r²SCAN", "program": "dft", "energy_above_hull_meV_per_atom": 0, "magnetic_order": "none"}, "notes_on_the_results": {"notes": ["At Pt, a coarser mesh of k-points changes the gradient by 6%.", "By Löwdin's projections in the DFT code, Pt's d orbitals hold 9.07 electrons, and dxy + dx²−y² − (dxz + dyz)/2 − dz² is −0.01, with z along the axis of Vzz. These counts move charge from anions to cations, so they compare only between sites with like neighbours, and to about 0.03 electron. A positive imbalance makes Vzz more positive, but uneven p orbitals, which aren't counted, often outweigh it.", "The gradient at Pt is what is left of large parts that cancel.", "At Ca1, Ca2, Rh, Sn1 and Sn2, a coarser mesh of k-points may change the gradient by up to a quarter, or by 0.04 × 10²¹ V/m² where it is small.", "Where the asymmetry is near 1, Vzz's sign and axis say little."]}, "run_times": {"this_property": ["r²SCAN single point with electric field gradients (8 atoms, 2,240 k-points): 5.5 min on 4 vCPUs (Intel Xeon).", "r²SCAN single point with electric field gradients on a coarser k-mesh as a check (8 atoms, 1,080 k-points): 2.5 min on 4 vCPUs (Intel Xeon).", "r²SCAN single point (8 atoms, 540 k-points): 56 s on 4 vCPUs (AMD EPYC).", "Together these used 35 vCPU-minutes."]}}